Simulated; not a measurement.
{"formula": "Hf2VIr3", "space_group": "R-3m", "property": "optical response and colour of a metal", "method": {"name": "r²SCAN", "program": "dft", "known_error": "In our tests on 21 metals, its reflectance near 633 nm missed the measured one by 4 percentage points in the median, but by 19 to 28 in copper, TiN and AuAl₂, and in an earlier test by 38 in VN."}, "notes": ["The spectrum is that of independent particles, without local fields or spin–orbit coupling. The free electrons' damping isn't calculated, but taken as 0.1 eV. The transitions between bands are smeared by 0.1 eV, and their lifetimes, which would smooth peaks and dips, are left out.", "A reflectance is a flat surface's at normal incidence, and the colour is that of its mirror reflection in daylight. They and ε are means over polarisations. The film is free-standing and has that mean ε, and the sunlight is AM1.5G. The sphere is far smaller than the wavelength, and a value for a range is a mean over photon energy.", "The lowest plasmon is taken as the first energy at which ε₁ rises through zero with an ε₂ under 2, or under 5 if that zero is sharp. The strongest peak of energy loss can lie far higher. Over 8 eV ε₁ often grazes zero, so the plasmon can be many eV wide, and another zero could have counted. Its energy hasn't been tested against measurement."], "values": {"unscreened_plasma_energy_of_free_electrons_eV": 3.77, "least_unscreened_plasma_energy_over_polarisations_eV": 3.61, "polarisation_of_plasmon_and_onset": "along c", "lowest_plasmon_eV": 16.2, "interband_onset_eV": null, "reflectance_percent": {"450 nm": 60, "550 nm": 58, "633 nm": 58, "650 nm": 59}, "permittivity_at_633_nm": {"ε1": 5.4, "ε2": 31}, "interband_ε2": {"0.5 eV": 45, "0.75 eV": 32, "1 eV": 35, "1.25 eV": 35, "1.5 eV": 36, "2 eV": 30, "3 eV": 21, "5 eV": 11}, "colour_CIELAB": {"L*": 81, "a*": -1, "b*": -1, "C*": 1}, "sunlight_absorbed_by_an_opaque_piece_percent": 41, "daylight_through_a_10_nm_film_percent": 14, "width_of_hyperbolic_range_eV": 0.0, "absorption_of_a_small_sphere_in_water_um2_per_um3": {"400 to 700 nm": 9.5, "700 to 1350 nm": 3.2}, "mean_interband_ε2_from_800_to_2500_nm": 35}, "structure": {"cell": {"a": 5.335, "c": 11.905}, "sites": [["Hf", "6c", 0, 0, 0.3715], ["V", "3a", 0, 0, 0], ["Ir", "9d", 0.5, 0, 0.5]], "relaxed_in": "r²SCAN", "starting_structure": "a calculated one, made by putting other elements into a structure from the Materials Project or the Crystallography Open Database and relaxing it with the learned potential PET-OMat"}, "ground_state": {"method": "r²SCAN", "program": "dft", "energy_above_hull_meV_per_atom": 37, "magnetic_order": "none"}, "notes_on_the_results": {"notes": ["The free electrons' plasma energy is 3.77 eV (3.6 across c and 4.1 along c). The plasmon is given for light polarised along c, where the crystal conducts best. That polarisation's ε₁ first rises through zero at 0.72 eV, but with an ε₂ of 38 that is too damped to count as a plasmon. The lowest zero that is sharp, or has little loss, is the plasmon at 16.20 eV.", "For light polarised along c, the ε₂ of the transitions between bands is already over 1 at 0.3 eV, the lowest energy that is looked at, so no onset is given. A clear window, in which it stays under 1 just above the plasmon, is looked for only where the plasmon lies under 5 eV.", "The absorption of a small sphere of it in water has no strong, clear peak between 0.5 and 5 eV, but rises to 49 μm² per μm³ by 5 eV. The sphere's plasmon needs ε₁ near −3.5 and a small ε₂.", "From 3.78 eV to 4.26 eV, ε₁ is negative for one polarisation and positive for another, and that is the widest of several such stretches. But to count as hyperbolic it has to be larger in size than ε₂ in both, and no such range is 0.05 eV wide. Within that stretch it comes nearest at 3.99 eV, where ε is −1.5 + 13i across c and 1.5 + 13i along c."]}, "run_times": {"this_property": ["r²SCAN single point with independent-particle optics (6 atoms, 676 k-points, 338-point k-mesh for the optics, 119 bands, k·p interpolation between the k-points): 62 s on 4 vCPUs (AMD EPYC)."]}}